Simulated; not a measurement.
{"formula": "YZnSn2", "space_group": "P4/mmm", "property": "Bader charges", "method": {"name": "r²SCAN, with Bader's analysis of the density", "program": "our DFT code", "known_error": "In our tests on over 100 crystals, our DFT code's and VASP's mean charges of an element differed by 0.01 e in the median, and by about 0.3 e at most, in perchlorates, where our DFT code's match a calculation with all the electrons."}, "notes": ["A Bader charge is not an oxidation state: in a salt it's usually smaller, and in an alloy it also counts how the atoms share the space.", "Our own script averages the atoms' charges, and gives any maximum of the density on a bond between two like atoms of a non-metal or metalloid to those atoms.", "Electrons between the atoms, as in an electride, count as an atom's unless the density has a maximum there.", "The values leave out spin–orbit coupling.", "The remaining notes are on the crystal's structure and ground state.", "r²SCAN puts grey tin, the reference for Sn, about 0.1 eV per atom too far below white tin, the metal (against the real difference in Mehl et al., arXiv:2010.07168). So a metal's formation energy can be about 0.1 eV too high for each Sn atom, as our fit to measured intermetallics also finds, with a wide scatter. That changes its energy above the hull only where elemental Sn is a competing phase."], "caution": "The crystal's structure or ground state is in some doubt; see the notes after the results.", "structure": {"cell": {"a": 4.589, "c": 4.395}, "sites": [["Y", "1a", 0, 0, 0], ["Zn", "1c", 0.5, 0.5, 0], ["Sn", "2e", 0, 0.5, 0.5]], "relaxed_in": "r²SCAN", "starting_structure": "a calculated one from the Alexandria database"}, "values": {"mean_charges_e": {"Y": 1.53, "Zn": -0.25, "Sn": -0.64}, "mean_basin_volumes_Å3": {"Y": 16.4, "Zn": 19.9, "Sn": 28.2}}, "ground_state": {"method": "r²SCAN", "program": "our DFT code", "energy_above_hull_meV_per_atom": 106, "magnetic_order": "none"}, "notes_on_the_results": {"notes": ["The remaining notes are on the crystal's structure and ground state.", "Another structure of this formula, one from the Materials Project in space group P4/nmm, lies 74 meV per atom below the crystal."]}, "run_times": {"this_property": ["Our DFT code, r²SCAN single point with Bader charges (4 atoms, 2,200 k-points): 24 s on 4 vCPUs (Intel Xeon)."]}}